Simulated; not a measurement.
{"step": "Si–H → bare Si + H in a nearby bond, in a cell of charge −1", "site": "a dangling bond on Si, backed by two Si and one O", "place": "1.2 Å into the Si from interface 1, Si(001) under SiO₂", "stack": "SiO₂ on Si(001)", "series": ["H that leaves one passivated site, to end in a nearby bond (at H133, a dangling bond on Si, backed by two Si and one O) in a stack of SiO₂ on Si(001), by the charge", "the step X–H → bare X + H in a nearby bond, in a cell of charge −1 (X is the site's own atom), at the dangling bonds in a stack of SiO₂ on Si(001)"], "model": "The clean cell has 258 atoms and is 12.2 × 12.2 Å in the plane. It repeats 18 Å of Si and 12 Å of amorphous SiO₂, with no vacuum. In the plane the Si has r²SCAN's lattice constant (a = 5.444 Å). The film is one small, fully bonded network of about 2.3 g/cm³, which stands in for the glass. The channel's atoms with one, two and three bonds to O number 2, 6 and 2 at interface 1, and 4, 5 and 2 at interface 2. The cell is one of 48 networks that were annealed by switching bonds under a model of springs, with six H atoms on chosen sorts of site. The learned potential PET-MAD relaxed the lowest, and r²SCAN chose among eight for a low energy, a clean gap, a small field in the channel and a usual density. The cell was aged until 47 anneals and pushes with PET-MAD proposed nothing that r²SCAN put 0.01 eV lower. r²SCAN then relaxed its atoms and its period. A real interface has many local structures, and this is only one.", "method": "Plane-wave PAW DFT in our DFT code, with waves that fade out about a cutoff of 510 eV and end at 561, the one k-point (¼, ¼, ¼) and 0.01 eV of Gaussian smearing. A model of springs sketched routes for this step, with its possible partners and the sides from which they meet. A learned potential followed those, and proposed 4 routes. The meta-GGA r²SCAN took a single point at each one's top, and relaxed the ends of each, with all atoms free in a fixed lattice. It ran a climbing-image nudged elastic band of five inner images on 2 of them, and the one with about the lowest top is given, with a preference for the named bonds and for low ends. The values in the screened hybrid HSE06 and the double range-separated hybrid HISS are single points on r²SCAN's structures. A charge's periodic images are removed by this study's own solution of Komsa and Pasquarello's model for layered dielectrics. A band edge is the bulk's in the same functional, lined up by the potential in its layer. Every functional's start, top and end were solved with a search for lower electronic states. This is one step at one site of one model, and another mechanism can be lower. The energies have no vibrations, tunnelling or temperature.", "known_errors": "Against 10 measured activation energies of H₂'s reaction with dangling bonds and of the H's loss, with zero-point terms, HSE06 was 0.35 eV off on average (16% of their size). That missed our marks, but beat predicting no change between like cases. The others' mean misses were: HISS 0.36 eV (17%), r²SCAN 0.39 eV (18%). At the Si and Ge of a channel, its barriers counted from H₂ in the gas were on average 0.33 eV too low (21%), and its energies to free an H atom 0.48 eV too high (18%). Some of the measured barriers count from H₂ dissolved in the oxide, which could move that first error by 0.1 eV (6%) either way. Those are all in Si, SiGe, SiC or SiO₂, and no other material's, passivant's or step's energy was checked. This stack's HSE06 barrier for holes from Si into amorphous SiO₂, as a mean over its interfaces, is 0.74 eV (17%) under the median of 4 laboratories' measurements. This stack's HSE06 barrier for electrons from the valence edge of Si into amorphous SiO₂, as a mean over its interfaces, is 0.49 eV (12%) under the median of 2 laboratories' measurements. In 162 cases drawn at random, a wider search from another seed found a top over 0.1 eV lower in r²SCAN for 11, by up to 1.05 eV (65% of its barrier). In 124 cases, VASP's r²SCAN barrier on the same structures differed by 0.01 eV on average (0.9%).", "notes": ["The hybrids' values are single points on r²SCAN's path.", "In HSE06, HISS and r²SCAN throughout the step a carrier stays in the stack's own bands, or on atoms further from the site, so the reacting atoms have another charge than the cell's, and the energies have no correction."], "conventions": "The reaction energy is the end's less the start's. Each is this route's own local minimum, with the reactants or the products side by side, and their lowest form can lie well under it. Atoms keep their numbers in the clean stack, but for added ones and the site's own H, which follow those, and z runs across the layers. Each near atom is given in one periodic image, so a bond may cross the cell's edge. An IAO charge is an atom's charge in our DFT code's intrinsic atomic orbitals. This thin cell's gap is wider than the bulk's, so it can hold a carrier on atoms that it would leave in a thick layer.", "bonds_in_r²SCAN": {"broken": ["Si117–Si127", "Si128–H259"], "formed": ["Si117–H259", "Si127–H259"]}, "barrier_eV": {"HSE06": 2.92, "HISS": 3.18, "r²SCAN": 2.85}, "reverse_barrier_eV": {"HSE06": 0.51, "HISS": 0.6, "r²SCAN": 0.53}, "reaction_energy_eV": {"HSE06": 2.4, "HISS": 2.58, "r²SCAN": 2.32}, "agreement_of_the_functionals": {"spread_of_the_barrier": "0.33 eV, or 11% of HSE06's barrier", "all_give_the_reaction_energy_one_sign": true}, "paths": {"r²SCAN": {"distance_along_it_angstrom": [0.0, 0.83, 1.78, 2.27, 3.16, 3.96, 4.69], "uncorrected_energy_eV": [0.0, 0.39, 2.02, 1.97, 2.85, 2.45, 2.32], "lengths_angstrom": {"Si117–Si127": [2.35, 2.37, 2.36, 2.35, 2.69, 3.16, 3.19], "Si117–H259": [3.22, 2.7, 1.86, 1.63, 1.56, 1.65, 1.69], "Si127–H259": [4.01, 3.2, 2.69, 2.57, 1.8, 1.56, 1.56], "Si128–H259": [1.49, 1.49, 1.54, 1.65, 2.21, 2.83, 3.26]}}}, "hydrogen's_vibrations_in_r²SCAN": {"moving_atoms_with_all_others_held": ["H259"], "harmonic_modes_per_cm": {"start": [647, 735, 2142], "top": ["398i", 540, 1819], "end": [574, 687, 1884]}, "zero_point_energy_to_add_eV": {"barrier": {"H": -0.072, "D": -0.051}, "reverse_barrier": {"H": -0.049, "D": -0.035}, "reaction_energy": {"H": -0.023, "D": -0.017}}}, "rates": {"about": "Estimates as (kT/h) exp(−barrier/kT), with any zero-point term above, and with no entropy or tunnelling. They are for atoms that already lie as at that end, so the supply of a reactant isn't in them. A barrier under 0.15 eV has none, nor has a path with no top between its ends, or an end that is held or that lies over a dip. The isotope ratio is from the harmonic partition functions of the modes above. An error of 0.1 eV is a factor of 18 at 125 °C, and of 6 at 400 °C.", "forward at 125 °C": {"log10_per_second": {"HSE06": -23.1, "HISS": -26.4, "r²SCAN": -22.2}, "spread_in_decades": 4.2, "rate_over_that_with_D_for_every_moving_H": 2.0}, "forward at 400 °C": {"log10_per_second": {"HSE06": -8.2, "HISS": -10.1, "r²SCAN": -7.7}, "spread_in_decades": 2.4, "rate_over_that_with_D_for_every_moving_H": 1.6}, "reverse at 125 °C": {"log10_per_second": {"HSE06": 7.1, "HISS": 5.9, "r²SCAN": 6.8}, "spread_in_decades": 1.2, "rate_over_that_with_D_for_every_moving_H": 1.7}, "reverse at 400 °C": {"log10_per_second": {"HSE06": 9.7, "HISS": 9.0, "r²SCAN": 9.5}, "spread_in_decades": 0.7, "rate_over_that_with_D_for_every_moving_H": 1.5}}, "electrons_in_HSE06": {"gap of Si, eV": 1.13, "start": {"iao_charges": {"H259": -0.1, "Si128": 0.68, "Si117": -0.12, "Si127": 0.59}, "hirshfeld_spins": {"Si54": 0.01, "Si42": 0.01, "Si56": 0.01, "Si57": 0.01}}, "top": {"iao_charges": {"H259": 0.01, "Si128": 0.27, "Si117": 0.05, "Si127": 0.65}, "hirshfeld_spins": {"Si54": 0.01, "Si75": 0.01, "Si42": 0.01, "Si56": 0.01}}, "end": {"iao_charges": {"H259": -0.15, "Si128": 0.28, "Si117": 0.1, "Si127": 0.76}, "hirshfeld_spins": {"Si127": 0.03, "Si117": 0.02, "Si54": 0.01, "Si67": 0.01}}}, "ends_in_r²SCAN": {"start": [{"atom": "H259", "bonds_angstrom": {"Si128": 1.488}}, {"atom": "Si128", "bonds_angstrom": {"H259": 1.488, "O181": 1.641, "Si112": 2.329, "Si117": 2.331}, "bond_angles_degrees": [104.5, 105.6, 108.6, 111.9, 112.6, 113.1]}, {"atom": "Si117", "bonds_angstrom": {"Si108": 2.316, "Si128": 2.331, "Si127": 2.353, "Si107": 2.369}, "bond_angles_degrees": [99.9, 102.7, 111.4, 111.5, 112.7, 119.1]}, {"atom": "Si127", "bonds_angstrom": {"O239": 1.66, "Si117": 2.353, "Si116": 2.365, "Si124": 2.473}, "bond_angles_degrees": [103.7, 106.8, 107.0, 108.1, 113.8, 117.0]}], "end": [{"atom": "H259", "bonds_angstrom": {"Si127": 1.565, "Si117": 1.687}, "bond_angles_degrees": [157.4]}, {"atom": "Si128", "bonds_angstrom": {"O181": 1.685, "Si117": 2.328, "Si112": 2.394}, "bond_angles_degrees": [86.5, 96.4, 97.0]}, {"atom": "Si117", "bonds_angstrom": {"H259": 1.687, "Si108": 2.312, "Si128": 2.328, "Si107": 2.343}, "bond_angles_degrees": [85.5, 96.0, 107.3, 115.8, 119.4, 121.1]}, {"atom": "Si127", "bonds_angstrom": {"H259": 1.565, "O239": 1.64, "Si116": 2.334, "Si124": 2.427}, "bond_angles_degrees": [94.4, 99.7, 105.1, 110.6, 118.5, 122.2]}]}, "near_atoms_in_r²SCAN_angstrom": {"start": {"H259": [1.85, 1.09, 1.1], "Si117": [0.19, -0.17, -1.35], "Si127": [-1.74, -0.31, -0.01], "Si128": [2.1, 0.21, -0.07], "O239": [-1.29, -1.07, 1.39], "O181": [2.56, -1.27, 0.48], "Si108": [-0.35, 1.69, -2.63], "Si124": [-2.63, 1.99, 0.2], "Si172": [-1.15, -2.56, 2.03], "Si107": [0.81, -2.04, -2.67], "Si118": [-1.02, 3.33, -1.04], "Si116": [-3.4, -1.45, -1.24], "Si130": [3.07, -2.76, 0.1], "Si112": [3.9, 0.92, -1.37], "O199": [0.54, -0.09, 4.32], "O216": [1.07, 4.04, 1.64], "Si129": [0.72, 4.49, 0.09], "Si97": [-2.18, 0.99, -3.97], "O231": [-2.65, -3.15, 2.19], "Si99": [1.5, 2.24, -3.98], "Si103": [-4.04, 0.32, -2.66], "O176": [-3.84, 0.79, 3.01], "Si100": [2.65, -1.47, -4.03], "Si113": [-4.59, 2.04, -1.16], "O213": [2.41, 1.82, 4.34], "Si101": [4.5, -0.91, -2.7], "O256": [5.26, 1.71, 1.42], "Si123": [5.77, 1.04, 0.02]}, "top, those over 0.1 Å from the start": {"H259": [0.0, 0.0, 0.0], "Si117": [0.47, -0.09, -1.48], "Si128": [2.15, 0.39, 0.29]}, "end, those over 0.1 Å from the start": {"H259": [-0.86, -0.34, -0.91], "Si117": [0.68, -0.04, -1.53], "Si127": [-2.04, -0.29, 0.11], "Si128": [2.08, 0.34, 0.29], "Si116": [-3.51, -1.5, -1.25], "Si112": [3.77, 0.88, -1.32]}}, "other_routes_in_r²SCAN": ["Its end relaxed to the start's bonds, or most of the way.", "Its top lies 0.01 eV over the given one's."], "run_times": ["r²SCAN relaxation in our DFT code (258 atoms): 66 s on 16 vCPUs (AMD EPYC).", "r²SCAN single point with a search for lower states in our DFT code, 4 runs (258 atoms): 119 to 186 s each on 16 vCPUs (AMD EPYC).", "sketches of the reaction's routes from a model of springs: 3 s on 2 vCPUs (AMD EPYC).", "searches for saddles and their ends with a learned potential, and not DFT (258 atoms): 32 s on one shared H100.", "r²SCAN single point in our DFT code, 4 runs (258 atoms): 56 to 114 s each on 16 vCPUs (AMD EPYC).", "r²SCAN relaxation of a reaction's end in our DFT code, 8 runs (258 atoms): 111 to 290 s each on 16 vCPUs (AMD EPYC).", "r²SCAN elastic band in our DFT code, 2 runs (258 atoms): 685 to 792 s each on 32 vCPUs (AMD EPYC).", "HSE06 single point with a search for lower states in our DFT code, 4 runs (258 atoms): 34 to 43 s each on one H200.", "HISS single point with a search for lower states in our DFT code (258 atoms): 52 s on one H100.", "HISS single point with a search for lower states in our DFT code, 3 runs (258 atoms): 52 to 59 s each on one H200.", "r²SCAN displacements of hydrogen in our DFT code, 3 runs (258 atoms): 279 to 306 s each on 16 vCPUs (AMD EPYC)."]}